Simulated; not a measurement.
{"material": "HfO2 with Gd on 6.25% of the cation sites and F on 3.12% of the anion sites, stress-free", "series": ["Fluorite oxides with 2 Gd on cation sites and 2 F on anion sites, in a cell of 32 formula units, stress-free: the host changes", "HfO2 with 2 X on cation sites and 2 F on anion sites, in a cell of 32 formula units, stress-free: the element X changes", "HfO2 with n Gd on cation sites and n F on anion sites, in a cell of 32 formula units, stress-free: the number n changes"], "method": "Plane-wave PAW DFT in our DFT code, with static nuclei, in a neutral periodic cell of 32 formula units, Hf30Gd2O62F2. Structures were searched with the learned potential PET-MAD, which also proposed the steps, and relaxed on r²SCAN+rVV10's forces at the k-point (¼, ¼, ¼). Values in r²SCAN, PBEsol and LDA are each relaxed again in that functional, on its own lattice, and HSE06's are single points on the r²SCAN+rVV10 structures. Energies, gaps and charges are taken on four k-points that include Γ, after a search for lower electronic states, which also tries spin in the main method, and in the others if the gap is narrow. A gap is between the last filled and the first empty level there, a defect's included. The smooth cutoff is centred at 570 eV, or 510 eV in HSE06. The cell's edges are free and its angles held. The polar phase's long axis is a, its polar and spacer layers alternate along b, and its polar axis is c. Space groups are those of the pure oxides. The starting state was tested for a plateau by relaxing its atoms further, towards 0.001 eV/Å, and then its cell if they moved, and any fall of over 0.5 meV per formula unit was kept. The reversed states and any minimum on a route weren't tested so. The cations are in one fixed quasi-random arrangement. The 4f shell of Gd is held in the core. Coordinations are Hoppe's effective ones, with their weighted bond lengths. The dopants' and vacancies' sites aren't searched again in the reversed state, so it can differ in energy. Uniform reversal is a climbing elastic band on which the rows of anions along c are held in step, as is the ions' net shift along a and b. The atoms are otherwise free. A barrier is its top over the starting state. That top wasn't tested for a second unstable direction, so a lower way may lie beside it. The polarisation is half the charge that a reversal moves along c, by Berry phases. Those phases, and the images' and the reversed state's energies, are at (¼, ¼, ¼). The steepest slope is the field along c at which the band's own path would run downhill throughout. Nothing is relaxed in a field, so it only estimates the intrinsic coercive field. Real films switch by nuclei and moving walls, at lower fields. The free path holds no atoms, and its barrier depends on the cell's size. It was searched with PET-MAD, on which its way between the saddles rests. The other methods have only the saddle that is highest in the main one.", "known_errors": ["The checks against measurements give mean differences, for r²SCAN+rVV10 unless another method is named. Our marks were set beforehand. A value's is in brackets, and changes between compositions or stresses have to be within 50% of their size, with 80% going the right way.", "The polarisation by the tetragonal route, against spontaneous ones inferred from Y-doped HfO2 films: 12% off on 3 values (mark 20%). This met our marks.", "That polarisation, against √3 times the remanent one of (111) HfO2 films with Ce, Y or Zr: 2.1 times as large on 5 values (mark 20%); the changes are 46% off; 2 of 2 go the right way. This missed our marks. A remanent value counts only the part of a film that is polar and switches.", "The steepest slope of a uniform reversal's energy against its polarisation, on the route where it's least, against the coercive fields along c of (111) HfO2 films with Ce, Y or Zr: 7.7 times as large on 5 values (mark 50%). This missed our marks. Films switch by nuclei and moving walls.", "Barriers have no measured values. Other dopants weren't checked, nor the effects of vacancies or strain.", "VASP's r²SCAN+rVV10 differs by 4% on 22 barriers (of 74 meV per formula unit on average).", "In undoped crystals, on 24 barriers (of 106 meV per formula unit on average), the differences from the RPA are 5% for r²SCAN+rVV10, 7% for r²SCAN, 5% for PBEsol, 9% for LDA and 12% for HSE06.", "The free path is searched twice, the second time harder, and the lower sound one is kept. ", "Our DFT code warns that the Berry phases' mesh is coarse, but 2×2×4 k-points changed 15 polarisations by 0.3% at most.", "Another quasi-random arrangement of the dopants changed 48 uniform barriers by 11% on average, and 37 meV per formula unit at most."], "starting_state": {"r²SCAN+rVV10": {"a_b_c_A": [5.255, 5.046, 5.075], "volume_per_cation_site_A3": 33.64, "by_element": {"Gd": {"coordination": 6.9, "bond_A": 2.282, "bader_charge_e": 2.22}, "Hf": {"coordination": 6.7, "bond_A": 2.132, "bader_charge_e": 2.73}, "O": {"coordination": 3.4, "bond_A": 2.135, "bader_charge_e": -1.37}, "F": {"coordination": 2.9, "bond_A": 2.211, "bader_charge_e": -0.82}}, "mean_anion_shifts_from_fluorite_A": {"tetragonal_along_a": 0.351, "polar_along_c": 0.28, "antipolar_along_c": 0.28}}, "gap_eV": {"r²SCAN+rVV10": 4.92, "HSE06": 6.08}}, "uniform_reversal": {"by the tetragonal structure": {"motion": "The threefold oxygens go back through their fluorite sites, and the same layers end polar.", "barrier_meV_per_formula_unit": {"r²SCAN+rVV10": 73.8, "r²SCAN": 72.3, "PBEsol": 72.4, "LDA": 68.0, "HSE06": 68.6}, "polarisation_uC_per_cm2": {"r²SCAN+rVV10": 50.0, "r²SCAN": 48.1, "PBEsol": 50.3, "LDA": 52.5}, "steepest_slope_as_a_field_there_and_back_MV_per_cm": {"r²SCAN+rVV10": [16.7, 17.3], "r²SCAN": [16.2, 16.0], "PBEsol": [16.7, 16.0], "LDA": [16.6, 17.2]}, "reversed_state's_energy_meV_per_formula_unit": {"r²SCAN+rVV10": 6.3, "r²SCAN": 6.6, "PBEsol": 5.5, "LDA": 5.3}, "r²SCAN+rVV10": {"tetragonal_minimum": "a distorted one, in which only 47% of the Hf and Zr that could have eight bonds keep them", "anions'_mean_travel_against_the_cations_A": 0.56, "effective_charge_of_an_anion_over_that_travel_e": -1.88, "images": {"charge_switched_uC_per_cm2": [0.0, 7.8, 16.2, 25.4, 35.8, 47.8, 56.0, 63.6, 70.9, 79.4, 87.0, 93.8, 100.1], "energy_meV_per_formula_unit": [0.0, 13.4, 42.1, 66.2, 73.8, 67.4, 60.5, 65.5, 69.6, 62.2, 40.5, 16.7, 6.3], "largest_force_left_eV_per_A": 0.07}}, "top": {"r²SCAN+rVV10": {"a_b_c_A": [5.225, 5.079, 5.087], "volume_per_cation_site_A3": 33.75, "by_element": {"Gd": {"coordination": 7.6, "bond_A": 2.322, "bader_charge_e": 2.24}, "Hf": {"coordination": 6.3, "bond_A": 2.122, "bader_charge_e": 2.73}, "O": {"coordination": 3.2, "bond_A": 2.13, "bader_charge_e": -1.37}, "F": {"coordination": 2.9, "bond_A": 2.228, "bader_charge_e": -0.82}}, "mean_anion_shifts_from_fluorite_A": {"tetragonal_along_a": 0.292, "polar_along_c": 0.074, "antipolar_along_c": 0.061}}, "gap_eV": {"r²SCAN+rVV10": 5.18, "HSE06": 6.36}}}, "with the layers changing roles": {"motion": "The spacer layers turn polar as the polar ones turn into spacers. Halfway is the Pbcn structure, or the tetragonal one where the antipolar shift vanishes.", "barrier_meV_per_formula_unit": {"r²SCAN+rVV10": 94.8, "r²SCAN": 69.2, "PBEsol": 91.7, "HSE06": 57.9}, "HSE06_along_the_band": {"about": "The r²SCAN+rVV10 top is image 8, where the start is 0. HSE06 was run on each inner image whose r²SCAN+rVV10 energy over the start is positive and exceeds 80% of HSE06's at that top, and its highest counts as its top. Its own path wasn't relaxed.", "energy_by_image_meV_per_formula_unit": {"2": 29.3, "3": 41.3, "4": 35.0, "5": 21.5, "6": 13.5, "7": 32.3, "8": 52.9, "9": 57.9, "10": 50.2, "11": 35.1}}, "another_way": "In r²SCAN+rVV10 this band keeps an antipolar shift halfway, as the Pbcn structure does. A second band to the same state, begun by the tetragonal structure, has a barrier of 83.4 meV per formula unit. So this route's other values aren't for the lowest way to that state.", "polarisation_uC_per_cm2": {"r²SCAN+rVV10": 50.5, "r²SCAN": 48.5, "PBEsol": 50.7, "LDA": 53.1}, "steepest_slope_as_a_field_there_and_back_MV_per_cm": {"r²SCAN+rVV10": [15.8, 11.7], "r²SCAN": [17.4, 8.8], "PBEsol": [15.3, 11.1]}, "reversed_state's_energy_meV_per_formula_unit": {"r²SCAN+rVV10": 31.4, "r²SCAN": 30.7, "PBEsol": 31.3, "LDA": 32.8}, "no_field": "In LDA the band takes another way, or is too irregular for one.", "antipolar_shift_near_halfway_A": {"r²SCAN+rVV10": 0.38, "r²SCAN": 0.39, "PBEsol": 0.38, "LDA": 0.02}, "r²SCAN+rVV10": {"anions'_mean_travel_against_the_cations_A": 0.557, "effective_charge_of_an_anion_over_that_travel_e": -1.9, "images": {"charge_switched_uC_per_cm2": [0.0, 9.3, 19.9, 30.3, 39.9, 46.5, 51.9, 56.0, 62.9, 71.4, 81.1, 91.8, 101.1], "energy_meV_per_formula_unit": [0.0, 15.4, 50.0, 76.1, 84.4, 81.4, 79.3, 87.7, 94.9, 88.2, 68.9, 43.2, 31.4], "largest_force_left_eV_per_A": 0.08}}, "top": {"r²SCAN+rVV10": {"a_b_c_A": [5.514, 5.032, 5.138], "volume_per_cation_site_A3": 35.65, "by_element": {"Gd": {"coordination": 6.3, "bond_A": 2.277, "bader_charge_e": 2.25}, "Hf": {"coordination": 5.8, "bond_A": 2.086, "bader_charge_e": 2.73}, "O": {"coordination": 2.9, "bond_A": 2.091, "bader_charge_e": -1.37}, "F": {"coordination": 2.8, "bond_A": 2.22, "bader_charge_e": -0.82}}, "mean_anion_shifts_from_fluorite_A": {"tetragonal_along_a": 0.469, "polar_along_c": -0.074, "antipolar_along_c": 0.302}}, "gap_eV": {"r²SCAN+rVV10": 5.5, "HSE06": 6.68}}}, "across the cation planes": {"motion": "The threefold oxygens go on through a plane of cations, by the Pbcm structure. That moves charge the opposite way to the other two routes.", "barrier_meV_per_formula_unit": {"r²SCAN+rVV10": 168.1, "r²SCAN": 180.9, "LDA": 163.1, "HSE06": 197.8}, "polarisation_uC_per_cm2": {"r²SCAN+rVV10": 66.8, "r²SCAN": 68.1, "PBEsol": 66.7, "LDA": 66.5}, "steepest_slope_as_a_field_there_and_back_MV_per_cm": {"r²SCAN+rVV10": [18.6, 17.9], "r²SCAN": [19.3, 18.8], "LDA": [21.9, 20.4]}, "reversed_state's_energy_meV_per_formula_unit": {"r²SCAN+rVV10": 6.8, "r²SCAN": 6.8, "LDA": 6.7}, "no_field": "In PBEsol the band takes another way, or is too irregular for one.", "r²SCAN+rVV10": {"anions'_mean_travel_against_the_cations_A": 0.708, "effective_charge_of_an_anion_over_that_travel_e": -1.98, "images": {"charge_switched_uC_per_cm2": [0.0, 7.6, 18.1, 31.8, 48.3, 67.3, 85.5, 101.8, 115.5, 126.0, 133.6], "energy_meV_per_formula_unit": [0.0, 10.3, 44.3, 97.4, 148.0, 168.0, 149.3, 101.1, 50.0, 16.9, 6.8], "largest_force_left_eV_per_A": 0.05}}, "top": {"r²SCAN+rVV10": {"a_b_c_A": [5.271, 4.987, 5.002], "volume_per_cation_site_A3": 32.87, "by_element": {"Gd": {"coordination": 6.8, "bond_A": 2.291, "bader_charge_e": 2.21}, "Hf": {"coordination": 6.2, "bond_A": 2.117, "bader_charge_e": 2.72}, "O": {"coordination": 3.1, "bond_A": 2.111, "bader_charge_e": -1.36}, "F": {"coordination": 2.6, "bond_A": 2.223, "bader_charge_e": -0.82}}, "mean_anion_shifts_from_fluorite_A": {"tetragonal_along_a": 0.378, "polar_along_c": 0.627, "antipolar_along_c": 0.626}}, "gap_eV": {"r²SCAN+rVV10": 4.74, "HSE06": 5.8}}}}, "easiest_uniform_route": {"r²SCAN+rVV10": "by the tetragonal structure", "r²SCAN": "with the layers changing roles", "HSE06": "with the layers changing roles", "note": "r²SCAN+rVV10 counts the second band with the layers changing roles. The other methods have only the first bands."}, "lowest_free_path_found": {"search": "PET-MAD relaxed 14 paths, towards 3 reversed states. The one that was kept, by its r²SCAN+rVV10 top, began as the route across the cation planes, taken by single rows of oxygen. It has 4 high summits in PET-MAD, of which r²SCAN+rVV10 refined 2. No path began from the second, lower band with the layers changing roles, which might have led to a lower one.", "barrier_meV_per_formula_unit": {"r²SCAN+rVV10": 56.2, "r²SCAN": 60.3, "PBEsol": 55.0, "LDA": 54.6}, "PET-MAD": {"deepest_well_on_the_way_under_both_polar_states_meV_per_formula_unit": 10}, "r²SCAN+rVV10": {"barrier_eV_per_cell": 1.8, "barrier_over_the_lowest_uniform_one": 0.76, "rows_of_oxygen_at_the_top": {"under a fifth of the way": 0, "on their way": 2, "over four fifths of the way": 6}}, "top": {"r²SCAN+rVV10": {"a_b_c_A": [5.246, 5.023, 5.07], "volume_per_cation_site_A3": 33.41, "by_element": {"Gd": {"coordination": 6.7, "bond_A": 2.286, "bader_charge_e": 2.21}, "Hf": {"coordination": 6.7, "bond_A": 2.132, "bader_charge_e": 2.73}, "O": {"coordination": 3.4, "bond_A": 2.133, "bader_charge_e": -1.36}, "F": {"coordination": 2.6, "bond_A": 2.199, "bader_charge_e": -0.82}}, "mean_anion_shifts_from_fluorite_A": {"tetragonal_along_a": 0.317, "polar_along_c": 0.833, "antipolar_along_c": 0.83}}, "gap_eV": {"r²SCAN+rVV10": 4.86, "HSE06": 6.01}}}, "changes": {"from": "HfO2, stress-free", "the barrier to uniform reversal by the tetragonal structure, in meV per formula unit": {"r²SCAN+rVV10": -11.8, "r²SCAN": -12.3, "PBEsol": -7.4, "LDA": -10.9, "HSE06": -11.6, "methods_agree_on_the_sign": "yes"}, "the barrier to uniform reversal with the layers changing roles, in meV per formula unit": {"r²SCAN+rVV10": 2.0, "r²SCAN": 3.7, "PBEsol": 1.4, "HSE06": 5.9, "methods_agree_on_the_sign": "too close to tell among these, but there is no value in LDA"}, "the barrier to uniform reversal across the cation planes, in meV per formula unit": {"r²SCAN+rVV10": 0.4, "r²SCAN": -1.1, "LDA": -3.1, "HSE06": -2.3, "methods_agree_on_the_sign": "too close to tell among these, but there is no value in PBEsol"}, "the barrier on the lowest free path found, in meV per formula unit": {"r²SCAN+rVV10": -4.7, "r²SCAN": -5.1, "PBEsol": -5.0, "LDA": -5.1, "methods_agree_on_the_sign": "yes"}, "the polarisation that reverses by the tetragonal structure, in μC/cm²": {"r²SCAN+rVV10": -3.9, "r²SCAN": -4.1, "PBEsol": -4.1, "LDA": -4.4, "methods_agree_on_the_sign": "yes"}, "the polarisation that reverses across the cation planes, in μC/cm²": {"r²SCAN+rVV10": -1.4, "r²SCAN": -1.2, "PBEsol": -1.0, "LDA": -0.9, "methods_agree_on_the_sign": "yes"}}, "r²SCAN+rVV10_structure_at_the_top_by_the_tetragonal_structure": {"cell_A": [[10.451, 0.0, 0.0], [0.0, 10.158, 0.0], [0.0, 0.0, 10.175]], "fractional_positions": {"Gd": "0.0011 0.0060 0.0182; 0.2424 0.5146 0.2737", "Hf": "0.0133 0.0004 0.5119; 0.9994 0.2530 0.2662; 0.9910 0.2433 0.7680; 0.9981 0.4996 0.0132; 0.0047 0.4880 0.5200; 0.9822 0.7324 0.2676; 0.9893 0.7414 0.7661; 0.2560 0.0089 0.2724; 0.2437 0.9904 0.7625; 0.2605 0.2314 0.9974; 0.2595 0.2499 0.5185; 0.2434 0.4937 0.7716; 0.2587 0.7415 0.0089; 0.2447 0.7466 0.5284; 0.5009 0.9985 0.0078; 0.5106 0.9994 0.5150; 0.5011 0.2497 0.2686; 0.5042 0.2492 0.7598; 0.5054 0.5088 0.0033; 0.5031 0.5107 0.5124; 0.4957 0.7542 0.2620; 0.5032 0.7514 0.7574; 0.7471 0.0084 0.2634; 0.7548 0.9981 0.7642; 0.7462 0.2505 0.0135; 0.7499 0.2506 0.5078; 0.7367 0.5042 0.2541; 0.7489 0.5000 0.7567; 0.7532 0.7522 0.0108; 0.7592 0.7495 0.5105", "O": "0.1540 0.1388 0.1375; 0.1004 0.1252 0.3808; 0.1595 0.1153 0.6263; 0.1168 0.1349 0.8758; 0.0774 0.4016 0.1672; 0.1461 0.3770 0.4209; 0.0942 0.3768 0.6681; 0.1593 0.3869 0.9233; 0.1303 0.6628 0.1383; 0.0942 0.6326 0.4011; 0.1476 0.6168 0.6426; 0.1001 0.6239 0.8876; 0.1748 0.8958 0.4209; 0.0973 0.8710 0.6583; 0.1570 0.8789 0.9078; 0.4031 0.1278 0.1295; 0.3512 0.1479 0.3760; 0.4107 0.1297 0.6264; 0.3590 0.1090 0.8760; 0.4046 0.3867 0.3929; 0.3458 0.3682 0.6538; 0.4074 0.3591 0.9028; 0.3972 0.6240 0.1381; 0.3600 0.6536 0.4010; 0.3982 0.6201 0.6483; 0.3534 0.6089 0.8948; 0.3318 0.8747 0.1393; 0.4176 0.9058 0.3704; 0.3549 0.8738 0.6389; 0.4043 0.8604 0.8926; 0.6460 0.1364 0.1487; 0.6032 0.1312 0.3953; 0.6585 0.1307 0.6479; 0.6006 0.1333 0.8973; 0.5799 0.3866 0.1441; 0.6514 0.3765 0.3881; 0.5968 0.3814 0.6395; 0.6534 0.3838 0.8923; 0.6412 0.6321 0.1331; 0.6006 0.6289 0.3834; 0.6496 0.6277 0.6345; 0.6038 0.6323 0.8835; 0.5935 0.8848 0.1439; 0.6619 0.8793 0.3962; 0.6021 0.8803 0.6441; 0.6508 0.8835 0.8955; 0.8877 0.1310 0.1587; 0.8495 0.1054 0.4101; 0.9105 0.1029 0.6561; 0.8486 0.1233 0.8964; 0.8334 0.3761 0.1399; 0.8991 0.3612 0.4001; 0.8467 0.3618 0.6455; 0.9037 0.3672 0.8963; 0.8857 0.6202 0.1355; 0.8475 0.6157 0.3833; 0.8976 0.6126 0.6397; 0.8477 0.6158 0.8890; 0.8430 0.8656 0.1584; 0.9174 0.8536 0.4156; 0.8429 0.8557 0.6577; 0.8962 0.8581 0.8993", "F": "0.0822 0.9037 0.1998; 0.3334 0.3594 0.1448"}}, "notes_on_the_results": {"doubts": ["In LDA the band with the layers changing roles settled on another way than in r²SCAN+rVV10, so its top (77.4 meV per formula unit) isn't counted as this route's barrier.", "In PBEsol the band across the cation planes settled on another way than in r²SCAN+rVV10, so its top (167.1 meV per formula unit) isn't counted as this route's barrier."]}, "run_times": ["tighter r²SCAN+rVV10 relaxations of the phases in our DFT code, 15 runs (96 atoms): 61 to 105 s each on 8 vCPUs (AMD EPYC 9755).", "one route's r²SCAN+rVV10 relaxations and elastic bands in our DFT code, with starts and steps from PET-MAD, 5 runs (96 atoms): 842 to 1,824 s each on 8 vCPUs (AMD EPYC 9755).", "a search for paths with PET-MAD, and its r²SCAN+rVV10 saddles in our DFT code, 2 runs (96 atoms): 1,065 to 1,903 s each on 16 vCPUs (Intel Xeon 6975P-C).", "r²SCAN+rVV10 single points in our DFT code, with a search for lower electronic states and Bader charges (96 atoms): 2,289 s on 8 vCPUs (AMD EPYC 9755).", "the phases, bands and saddle relaxed again in r²SCAN, in our DFT code, with steps from PET-MAD (96 atoms): 3,518 s on 8 vCPUs (AMD EPYC 9755).", "tighter r²SCAN relaxations of the phases in our DFT code (96 atoms): 351 s on 8 vCPUs (AMD EPYC 9755).", "r²SCAN single points in our DFT code, with a search for lower electronic states (96 atoms): 1,269 s on 8 vCPUs (AMD EPYC 9755).", "the phases, bands and saddle relaxed again in PBEsol, in our DFT code, with steps from PET-MAD (96 atoms): 2,789 s on 8 vCPUs (AMD EPYC 9755).", "tighter PBEsol relaxations of the phases in our DFT code (96 atoms): 269 s on 8 vCPUs (AMD EPYC 9755).", "PBEsol single points in our DFT code, with a search for lower electronic states (96 atoms): 687 s on 8 vCPUs (AMD EPYC 9755).", "the phases, bands and saddle relaxed again in LDA, in our DFT code, with steps from PET-MAD (96 atoms): 4,380 s on 8 vCPUs (AMD EPYC 9755).", "tighter LDA relaxations of the phases in our DFT code (96 atoms): 287 s on 8 vCPUs (AMD EPYC 9755).", "LDA single points in our DFT code, with a search for lower electronic states (96 atoms): 574 s on 8 vCPUs (Intel Xeon 6975P-C).", "HSE06 single points in our DFT code, with a search for lower electronic states, 2 runs (96 atoms): 86 to 102 s each on one H100.", "r²SCAN+rVV10 single points in our DFT code, with a search for lower electronic states and Berry phases (96 atoms): 3,025 s on 8 vCPUs (AMD EPYC 9755).", "r²SCAN single points in our DFT code, with a search for lower electronic states and Berry phases (96 atoms): 2,655 s on 8 vCPUs (AMD EPYC 9755).", "PBEsol single points in our DFT code, with a search for lower electronic states and Berry phases (96 atoms): 1,840 s on 8 vCPUs (AMD EPYC 9755).", "LDA single points in our DFT code, with a search for lower electronic states and Berry phases (96 atoms): 1,995 s on 8 vCPUs (Intel Xeon 6975P-C).", "r²SCAN+rVV10 single points in our DFT code, with a search for lower electronic states, 3 runs (96 atoms): 226 to 390 s each on 8 vCPUs (AMD EPYC 9755)."]}